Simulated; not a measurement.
{"formula": "ZrWCr", "space_group": "Imma", "property": "plasma frequency and Fermi velocity", "method": {"name": "r²SCAN", "program": "The DFT code and BoltzTraP2 26.3.1", "known_error": "In our tests on 28 metals, its plasma frequencies missed the measured ones by 13% in the median and were mostly too high, most of all in the magnets Fe and FeSn, at 1.7 and 2.6 times the measured."}, "notes": ["BoltzTraP2 interpolated the bands from 3211 irreducible k-points. The sums over the Fermi surface are at 300 K, without spin–orbit coupling. The plasma frequency is Drude's, unscreened. All electrons are taken to have one mean free path λ, which isn't calculated. Correlations that make electrons heavier are left out.", "These are the figures of the magnetic order that is given, and can change much with that order.", "The remaining notes are on the crystal's structure and ground state.", "r²SCAN puts the magnetic metals Cr, Fe and Co too low in energy beside many of their compounds, so one that has been made can seem unstable, most of all where that element is among its competing phases.", "r²SCAN can give a metal moments that are too large, or that the real one lacks, and can choose the wrong order."], "values": {"plasma_frequency_eV": 2.77, "rms_fermi_velocity_1e5_m_per_s": 3.18, "resistivity_times_mean_free_path_1e-16_ohm_m2": 22.1, "lowest_plasma_frequency_eV": 2.15, "highest_plasma_frequency_eV": 3.07, "resistivity_times_mean_free_path_along_best_axis_1e-16_ohm_m2": 17.0, "resistivity_times_mean_free_path_along_worst_axis_1e-16_ohm_m2": 31.9}, "structure": {"cell": {"a": 5.202, "b": 5.261, "c": 7.511}, "sites": [["Zr", "4e", 0, 0.25, 0.6248], ["W", "4a", 0, 0, 0], ["Cr", "4c", 0.25, 0.25, 0.25]], "relaxed_in": "r²SCAN", "starting_structure": "a calculated one from the Materials Project"}, "ground_state": {"method": "r²SCAN", "program": "dft", "energy_above_hull_meV_per_atom": 93, "magnetic_order": "antiferromagnetic"}, "notes_on_the_results": {"notes": ["The plasma frequency is 3.07 eV along c, 3.00 along b and 2.15 along a, with a root mean square of 2.77. On their own k-mesh, these sums have 0.50 states per eV and atom at the Fermi level.", "The resistivity times λ is 17.0 × 10⁻¹⁶ Ω m² along c, 22.0 along b and 31.9 along a, with a harmonic mean of 22.1."]}, "run_times": {"this_property": ["r²SCAN single point with band energies, 16 runs (12 atoms, 420 k-points, spin-polarised): from 28 s (bands at 72 k-points) to 60 s (bands at 320 k-points) on 16 vCPUs (AMD EPYC), summing to 13 min.", "BoltzTraP2, band interpolation and Boltzmann transport, 4 runs (12 atoms): from 4 s (22 bands, 72 irreducible k-points) to 13 s (22 bands, 1,186 irreducible k-points) on 4 vCPUs (AMD EPYC), summing to 27 s.", "BoltzTraP2, band interpolation and Boltzmann transport (12 atoms, 18 bands, 3,211 irreducible k-points): 38 s on 32 vCPUs (AMD EPYC).", "Together these used 3.9 vCPU-hours."]}}